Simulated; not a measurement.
{"formula": "LaLuO3", "space_group": "R-3c", "property": "infrared spectrum", "method": {"name": "r²SCAN, from the harmonic vibrations at Γ and the Born charges", "program": "dft", "known_error": "In our tests of r²SCAN on 200 measured infrared and Raman lines of 41 crystals, half of the frequencies were within 1.6% and nine in ten within 7%, soft ones worst, but no intensity was compared with a measurement."}, "notes": ["By symmetry, the optical modes are A1g + 4Eg, seen in Raman spectra alone; 3A2u + 5Eu, seen in infrared spectra alone; and 2A1u + 3A2g, seen in neither.", "Only a few kinds of bond are examined in naming a mode's motion, so it may also stretch others.", "The lines are at their harmonic, transverse frequencies, and a negative one is imaginary. Stability away from Γ wasn't calculated. Intensities are areas, averaged over directions and for a mole of the formula as it's written. A relative one has the largest as 100, and is null where symmetry forbids the line. Brackets give the direction of the field that is absorbed. Only the main shares of the kinetic energy are given.", "The remaining notes are on the crystal's structure and ground state.", "The gap in r²SCAN is typically 20 to 30% too narrow, by our tests."], "caution": "Some of these results are doubtful; see the notes after them.", "values": {"infrared_active_lines": 8, "strongest_line_cm-1": null, "as_calculated_for_the_unstable_structure": {"strongest_line_cm-1": 305, "its_intensity_km_per_mol": 2724, "total_intensity_km_per_mol": 4603, "highest_polar_longitudinal_frequency_cm-1": 613, "lines": [{"frequency_cm-1": -106, "symmetry": "A2u (∥ c)", "relative_intensity": 19, "raman_active": false, "kinetic_energy": "O 57%, La 39%"}, {"frequency_cm-1": -36, "symmetry": "Eg", "relative_intensity": null, "raman_active": true, "kinetic_energy": "O 63%, La 37%"}, {"frequency_cm-1": -31, "symmetry": "A2g", "relative_intensity": null, "raman_active": false, "kinetic_energy": "La 92%"}, {"frequency_cm-1": -22, "symmetry": "Eu (⊥ c)", "relative_intensity": 13, "raman_active": false, "kinetic_energy": "O 79%, La 17%"}, {"frequency_cm-1": 156, "symmetry": "Eu (⊥ c)", "relative_intensity": 0, "raman_active": false, "kinetic_energy": "Lu 73%, La 17%"}, {"frequency_cm-1": 172, "symmetry": "A1u", "relative_intensity": null, "raman_active": false, "kinetic_energy": "Lu 100%"}, {"frequency_cm-1": 176, "symmetry": "A2u (∥ c)", "relative_intensity": 7, "raman_active": false, "kinetic_energy": "Lu 45%, O 33%, La 22%"}, {"frequency_cm-1": 191, "symmetry": "Eu (⊥ c)", "relative_intensity": 2, "raman_active": false, "kinetic_energy": "Lu 71%, La 20%"}, {"frequency_cm-1": 204, "symmetry": "Eg", "relative_intensity": null, "raman_active": true, "kinetic_energy": "La 63%, O 37%"}, {"frequency_cm-1": 305, "symmetry": "Eu (⊥ c)", "relative_intensity": 100, "raman_active": false, "kinetic_energy": "O 90%", "motion": "stretches La–O"}, {"frequency_cm-1": 313, "symmetry": "A2g", "relative_intensity": null, "raman_active": false, "kinetic_energy": "O 92%"}, {"frequency_cm-1": 405, "symmetry": "Eg", "relative_intensity": null, "raman_active": true, "kinetic_energy": "O 100%", "motion": "stretches La–O"}, {"frequency_cm-1": 415, "symmetry": "A1g", "relative_intensity": null, "raman_active": true, "kinetic_energy": "O 100%", "motion": "stretches La–O"}, {"frequency_cm-1": 453, "symmetry": "A2u (∥ c)", "relative_intensity": 15, "raman_active": false, "kinetic_energy": "O 97%", "motion": "stretches Lu–O"}, {"frequency_cm-1": 454, "symmetry": "A1u", "relative_intensity": null, "raman_active": false, "kinetic_energy": "O 100%", "motion": "stretches La–O"}, {"frequency_cm-1": 497, "symmetry": "Eu (⊥ c)", "relative_intensity": 12, "raman_active": false, "kinetic_energy": "O 98%", "motion": "stretches Lu–O"}, {"frequency_cm-1": 521, "symmetry": "Eg", "relative_intensity": null, "raman_active": true, "kinetic_energy": "O 100%", "motion": "stretches Lu–O"}, {"frequency_cm-1": 663, "symmetry": "A2g", "relative_intensity": null, "raman_active": false, "kinetic_energy": "O 100%", "motion": "stretches Lu–O"}]}}, "structure": {"cell": {"a": 5.962, "c": 14.367}, "sites": [["La", "6a", 0, 0, 0.25], ["Lu", "6b", 0, 0, 0], ["O", "18e", 0.3905, 0, 0.25]], "relaxed_in": "r²SCAN", "starting_structure": "a calculated one from the Open Quantum Materials Database"}, "ground_state": {"method": "r²SCAN", "program": "dft", "energy_above_hull_meV_per_atom": 45, "magnetic_order": "none"}, "notes_on_the_results": {"notes": ["No line or strength counts as a value, since the structure is unstable.", "The Born charges, as means over directions and each element's atoms, are 4.15 for La, 3.80 for Lu and −2.65 for O. A line's dipole needn't follow from the mean Born charges, since their principal values run from −3.04 to −1.93 for O.", "An imaginary frequency means that in r²SCAN the crystal would distort along that vibration. Moving the atoms along the vibration at 106i cm⁻¹ would lower the space group to R3c.", "The remaining notes are on the crystal's structure and ground state.", "The crystal lies 45 meV per atom above another structure of this formula, one from the Materials Project in space group Pnma."]}, "run_times": {"this_property": ["r²SCAN DFPT Γ-point phonons, permittivity and Born charges with their ground state (10 atoms, 4×4×4 k-mesh, further k-points of its own for the field's response): 19 s on 16 vCPUs (AMD EPYC)."]}}